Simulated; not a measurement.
{"fragment": "Ru(CH3)Cp", "formula": "RuC6H8", "abbreviations": {"Cp": "cyclopentadienyl, C5H5"}, "face": "Ru(0001)", "about": "Part of a network of reactions for the thermal atomic layer deposition of Ru on itself. The slab was cut from the crystal at rev-vdW-DF2's lattice (a = 2.711, c = 4.276 Å), and is 6.4 Å thick, with its lowest 50% of atoms held. In rev-vdW-DF2's tests of this slab with Cl, CO and an adatom, a finer k-mesh than the energies' moved an energy of adsorption by up to 0.01 eV (0.5%), a wider cell (where the site was the same) by 0.01 eV (0.6%), and more held layers by 0.07 eV (3.3%), where the percentages are of those energies' mean size.", "method": "Plane-wave PAW DFT. rev-vdW-DF2 made the structures and vibrations, from starts that learned potentials proposed, and r²SCAN+rVV10, optB88-vdW and RPBE are single points on those structures. optB88-vdW is close kin to rev-vdW-DF2, so their agreement shows little, and RPBE has no dispersion, so it binds large fragments too weakly. A star marks what is adsorbed. Each fragment is alone in its cell on a clean face, where a film that grows is crowded and rough. Energies are electronic, with no zero-point energy unless they say so. The slab is Ru64, with its lowest 32 atoms held, in a cell of 1.02 nm² by 25 Å, with a dipole correction. Its k-mesh is 2×2 shifted for structures and 3×3 shifted for energies, which are extrapolated from a Gaussian smearing of 0.2 eV. Each energy had a search for lower electronic states. rev-vdW-DF2's also tested for a magnet, and the other methods have spin only where it found one. Free molecules and solids were relaxed in rev-vdW-DF2 too, in cells and meshes of their own, and each method has one cutoff for them and the slab. Atoms count as bonded within 1.22 times the sum of their covalent radii plus 0.1 Å, and hollows of different stacking aren't told apart. Wavenumbers are with the slab held still, so by the reduced mass the stretch of a bond to one of its atoms is too low, by up to about half where that atom is much the lighter.", "search": "The learned potential PET-MAD relaxed 112 starts, which were made by docking it at random sites. It then tried 96 changes to the lowest. Another learned potential relaxed 144 more starts. DFT relaxed 6 of the proposed structures. Its state came from none of those searches' starts, but from a second search or a saddle's descent.", "known_errors": ["Against 9 binding energies of H, O and small molecules on Ru, Rh and Ir, derived from measurements, the mean absolute error was 0.33 eV (29% of the mean size) in rev-vdW-DF2, 0.49 (43%) in r²SCAN+rVV10, 0.33 (29%) in optB88-vdW and 0.29 (25%) in RPBE. In rev-vdW-DF2, all of them were too strong. RPBE's error is mostly that of NH₃ and two alkanes, which it binds too weakly or not at all. In rev-vdW-DF2, 7 differences between them of over 0.2 eV (0.61 on average) were 25% off, and 100% had the right sign. So rev-vdW-DF2 missed our pass mark (0.2 eV and 25%, with differences under 50% off and 85% right in sign). Trends between faces are barely tested. No measured case had a halogen, a precursor or a large ligand, or was on Mo or a compound.", "In all 26 whole reactions that were checked against tabulated enthalpies (of metal halides, carbonyls and RuO₄), all four methods put the way from the gaseous precursor to the film too far uphill, by a mean 1.6 to 1.9 eV a molecule (47% to 57% of the mean size). Their spread doesn't show this error, and how it's shared among the steps is unknown.", "A random 75 early fragments were searched again, about three times as hard and from another seed. In rev-vdW-DF2 that found a state over 0.1 eV lower (3% of a mean formation energy) in 6 of them, by at most 0.8 eV. The larger ones among them had had about 50 to 65 starts on PET-MAD, where later ones have 112."], "first_starts_that_became_something_else_on_PET-MAD": {"Ru(Cp)* + CH3*": 3}, "formation_energy_eV": {"reaction": "Ru(solid) + 6 CH4(g) → Ru(CH3)(Cp)* + 8 H2(g)", "rev-vdW-DF2": 5.4, "r²SCAN+rVV10": 5.84, "optB88-vdW": 5.48, "RPBE": 7.66, "range": "2.26 eV, 37% of their mean size (0.44 eV without RPBE)", "signs": "agree"}, "in_rev-vdW-DF2": {"bonded": "Ru to 4 Ru; C to 1 Ru (×5)", "bonds_to_the_slab_Å": {"Ru1–Ru(s)": [2.35, 2.37, 2.82, 3.14], "C6–Ru(s)": [2.29], "C8–Ru(s)": [2.14], "C10–Ru(s)": [2.46], "C12–Ru(s)": [2.2], "C14–Ru(s)": [2.35]}, "own_bonds_Å": {"Ru1–C2": 2.07, "C6–C8": 1.47, "C8–C10": 1.45, "C10–C12": 1.44, "Ru1–C14": 2.14, "C6–C14": 1.48, "C12–C14": 1.5, "Ru1–H15": 2.0, "C14–H15": 1.15}, "bader_charge_e": -0.42, "bader_charges_e": {"Ru1": 0.31, "C2": -0.26, "C6": -0.14, "C8": -0.12, "C10": -0.13, "C12": -0.12, "C14": -0.21}, "work_function_eV": {"clean": 5.3, "with_it": 4.33}, "d_band_centre_of_the_bonded_atoms_when_clean_eV": -1.46, "largest_move_of_a_slab_atom_Å": 0.15, "wavenumbers_cm-1": "60 74 85 121 125 133 178 198 205 264 304 354 492 522 580 597 612 727 734 748 751 812 865 868 902 957 969 1003 1022 1116 1135 1213 1267 1303 1313 1357 1371 2462 2895 2980 2993 3010 3054 3067 3090", "poses_and_their_eV_above_it_on_the_structures_mesh": [["Ru to 4 Ru; C to 1 Ru (×5)", 0.0], ["Ru to 3 Ru; C to 1 Ru; H to 1 Ru", 0.22], ["Ru to 4 Ru; C to 1 Ru (×3); H to 1 Ru (×2); C to 2 Ru", 0.24], ["Ru to 3 Ru; C to 2 Ru; H to 1 Ru", 0.41]], "structure_Å": "Ru1 0.00 0.00 1.86; C2 1.18 0.74 3.40; H3 0.49 1.25 4.10; H4 1.94 1.45 3.05; H5 1.67 -0.11 3.90; C6 -2.76 -1.82 2.14; H7 -3.47 -1.11 2.57; C8 -3.06 -3.26 2.11; H9 -3.94 -3.68 2.60; C10 -1.78 -3.95 2.11; H11 -1.68 -5.01 2.39; C12 -0.70 -3.00 2.21; H13 0.25 -3.25 2.70; C14 -1.31 -1.64 2.32; H15 -1.04 -1.01 3.24; Ru(s) -0.54 1.43 0.05; Ru(s) 0.97 -1.12 0.04; Ru(s) 2.19 1.31 0.03; Ru(s) -1.95 -1.07 0.13; Ru(s) -3.26 -3.41 -0.01; Ru(s) -0.52 -3.41 0.06"}, "notes_on_the_results": {"doubts": ["It has a ring that lies on the slab, and holds its Ru by only one carbon, so it's well on the way to splitting."]}, "run_times": ["a search for a fragment's poses with the learned potential PET-MAD (79 atoms): 588 s on 16 vCPUs (AMD EPYC).", "relaxations with a learned potential, and not DFT (79 atoms): 24 s on one shared H100.", "rev-vdW-DF2 relaxation of a slab, 7 runs (64 to 79 atoms): 29 to 351 s each on 16 vCPUs (AMD EPYC, Intel Xeon).", "rev-vdW-DF2 single point on a slab, with a search for lower electronic states, 3 runs (64 to 79 atoms): 18 to 319 s each on 16 vCPUs (AMD EPYC).", "r²SCAN+rVV10 single point on a slab, with a search for lower electronic states, 2 runs (64 to 79 atoms): 115 to 241 s each on 16 vCPUs (AMD EPYC, Intel Xeon).", "optB88-vdW single point on a slab, with a search for lower electronic states, 2 runs (64 to 79 atoms): 35 to 52 s each on 16 vCPUs (AMD EPYC).", "RPBE single point on a slab, with a search for lower electronic states, 2 runs (64 to 79 atoms): 31 to 92 s each on 16 vCPUs (AMD EPYC, Intel Xeon).", "rev-vdW-DF2 force constants of an adsorbate by finite differences in the DFT code, 3 runs (79 atoms): 414 to 1,613 s each on 16 vCPUs (AMD EPYC, Intel Xeon)."]}